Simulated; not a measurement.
{"formula": "Rb5Re2N6", "space_group": "C2/c", "property": "orbital make-up of the electronic states", "method": {"name": "r²SCAN, with Löwdin's projections of the states", "program": "our DFT code", "known_error": "In our tests on 61 crystals, our DFT code and VASP agreed within 0.05 eV on a centre and 1 point on a share nine times in ten, but another choice of orbitals often changes a share by 10 to 60% of itself, and typically moves a centre by 0.1 eV, or by 0.3 for an early metal's d and 0.7 for a metal's p."}, "notes": ["Our DFT code projects the states on free atoms' orbitals, made orthogonal by Löwdin's method, and our own script averages over energy, so counts and shares are approximate.", "A shell's centre is the mean energy of the middle 80% of its filled states, over all its element's atoms, and its marks are the means around their 10% and 90% points. Its count includes its share of the bonds, so a formally empty shell has one too.", "What a shell has below the lowest energy that is counted, as in the 2s bands of N, O and F, is left out, so its count can be short.", "Energies are from the valence-band top, and states are counted down to −12 eV, or −17 for Rb 4p. A shell may have gaps between its marks, so its centre is a mean and needn't be a level. Weight in a distant band can pull a mark far out, and the centre too.", "The shares of the highest filled and the lowest empty state are means over any states that are degenerate with them. Those within 0.3 eV can differ, since a flatter band nearby can outweigh that state.", "The rest of the states lies in shells that aren't named, such as most elements' outer s, or in no orbital, as between the atoms. Most metals' empty p shells aren't projected on, so their neighbours' counts and shares take in part of that weight.", "These states are calculated without spin–orbit coupling, which would split Rb 4p and Re 5d.", "The remaining notes are on the crystal's structure and ground state.", "r²SCAN can choose the wrong magnetic order, or give one to a crystal that really has none."], "caution": "The crystal's structure or ground state is in some doubt; see the notes after the results.", "structure": {"cell": {"a": 11.382, "b": 6.968, "c": 15.613, "beta": 99.72}, "sites": [["Rb", "4e", 0, 0.075, 0.25], ["Rb", "8f", 0.0631, 0.2396, 0.9927], ["Rb", "8f", 0.1547, 0.479, 0.7067], ["Re", "8f", 0.2259, 0.3486, 0.4232], ["N", "8f", 0.0811, 0.4114, 0.3711], ["N", "8f", 0.1646, 0.077, 0.638], ["N", "8f", 0.2402, 0.0775, 0.4549]], "relaxed_in": "r²SCAN", "starting_structure": "a calculated one from the Alexandria database"}, "values": {"filled_shells": {"Rb 4p": {"electrons_per_atom": 6.0, "centre_eV": -11.11, "lower_mark_eV": -11.5, "upper_mark_eV": -10.8}, "Re 5d": {"electrons_per_atom": 4.5, "centre_eV": -4.03, "lower_mark_eV": -5.1, "upper_mark_eV": -2.2}, "N 2p": {"electrons_per_atom": 4.2, "centre_eV": -2.31, "lower_mark_eV": -4.6, "upper_mark_eV": -0.6}}, "shares_within_0.3_eV_of_the_valence_band_top_percent": {"Re 5d": 48, "N 2p": 29, "the rest": 22}, "shares_within_0.3_eV_of_the_conduction_band_bottom_percent": {"Re 5d": 55, "N 2p": 24, "the rest": 22}, "shares_of_the_highest_filled_state_percent": {"Re 5d": 49, "N 2p": 29, "the rest": 23}, "shares_of_the_lowest_empty_state_percent": {"Re 5d": 54, "N 2p": 24, "the rest": 23}}, "ground_state": {"method": "r²SCAN", "program": "our DFT code", "energy_above_hull_meV_per_atom": 37, "magnetic_order": "antiferromagnetic"}, "notes_on_the_results": {"notes": ["The highest energy at which Rb 4p holds most of the states is −10.68 eV, and the next band begins 5.25 eV above that.", "The remaining notes are on the crystal's structure and ground state.", "Each spin is spread over several atoms or lies between them. The spin density's absolute value adds up to 1.29 μB per formula unit, and the moments within atomic spheres, without their signs, to 0.46. The state that counts as parallel spins has a net moment of 1.00 μB per formula unit, though part of that state's own spin density is opposed, so that its absolute value adds up to 1.30.", "Where a spin is spread over several atoms, as here, the gap in r²SCAN was typically about half of HSE06's in our tests."]}, "run_times": {"this_property": ["Our DFT code, r²SCAN single point with density of states (52 atoms, 45 k-points, 180-point k-mesh for the density of states, spin-polarised): 27 min on 16 vCPUs (Intel Xeon)."]}}